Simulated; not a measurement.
{"material": "amorphous SiO₂/largely crystalline HfO₂ with an oxide layer of 75% C and 25% Dy", "family": "dipole layers between amorphous silica and largely crystalline hafnia", "design": {"dopant": "Dy", "codopant": "C", "share": 75}, "added_cations_1e14_per_cm2": {"C": 5.44, "Dy": 1.81}, "method": "Learned potentials made this structure. NEP89 quenched the two films, and PET-MAD relaxed them, and then, with every mass set to 25 u, melted the middle of the stack at 5000 K, held it at 3200 K for 4.5 ps, cooled it to 1400 K in 9 ps and then to 100 K, and relaxed it. r²SCAN in our DFT code at 500 eV (PAW, Γ point, dipole correction) then relaxed it for up to 12 steps, towards 0.12 eV/Å. Atoms tagged 0 stayed where the potentials put them, and those tagged 2 moved as one body. The undoped stacks' and crystalline oxides' values were calculated beforehand in our DFT code, with the same PAW files. A threshold shift is the vacuum step of a blank, which is the same stack with a layer of HfO₂, less this stack's. The learned potential is poor for open 4f shells, so it melted Y in place of Dy, and only the DFT relaxation tells the two apart. There Dy is trivalent, with its 4f electrons held in the core, so their levels are left out of the gap. In trials with C alone, no chain of bonds joined the silica to the hafnia in 12 of 16 cells. The shift of such a cell is that of two separate faces with the oxide between them, and not of a bonded gate stack. About half of the carbon was free CO₂.", "check_against_measurements": "This method missed its check: for six elements, differences between mean shifts were 0.32 V off, where 0.25 was allowed and predicting no change gives 0.44. That supports a large change's direction, and not its size. The other quantities are unchecked. No measured shift was compared for C. Measured with Dy alone, in other stacks: about −0.25 V from a 1 nm cap, of which an unknown share reached the interface (Van Elshocht et al., Journal of Vacuum Science and Technology B 27, 209, 2009).", "limits": "There is no silicon channel, gate metal or fixed charge, and the layer was put at the interface by hand. The potentials have no explicit long-range electrostatics. PET-MAD's energies favour large dipoles more than r²SCAN's do, so it probably exaggerates differences between layers. The slab's free faces can set its gap. The melt's height is fixed by an assumed volume for each oxide, which the added thickness mostly repeats.", "note": "This is one small glass. Its step scatters from glass to glass by 0.6 to 1.2 V, depending on the layer, so only the mean of many is a prediction. A state's shares are as our DFT code divides it among the atoms, and another division would give other shares.", "caution": "Some of these results are doubtful; see the notes after them.", "zero_of_the_shifts": "The blank only adds HfO₂ to HfO₂, which should shift nothing, yet its vacuum step lies 0.26 ± 0.05 V from that of the stack with no layer, for an unknown cause. So the zero of these shifts is unsure by about that much, and those from the blank were mostly more negative than the measured ones.", "r2SCAN": {"vacuum_step_hafnia_less_silica_eV": -2.433, "slab_gap_eV": 2.711, "highest_filled_state_shares": {"O": 0.95, "Si": 0.04, "Hf": 0.0, "Dy": 0.01, "C": 0.0}, "lowest_empty_state_shares": {"O": 0.4, "Si": 0.0, "Hf": 0.6, "Dy": 0.0, "C": 0.0}, "threshold_shift_V": 1.666, "largest_force_left_eV_per_angstrom": 0.538, "dopants": {"C": {"effective_coordination_number": 2.27, "oxygen_bond_angstrom": 1.201, "share_of_its_oxygens_on_Si": 0.0, "share_of_its_oxygens_on_Hf": 0.36}, "Dy": {"effective_coordination_number": 5.18, "oxygen_bond_angstrom": 2.281, "share_of_its_oxygens_on_Si": 0.58, "share_of_its_oxygens_on_Hf": 0.25}}, "Si_O_Si_bridges": 46, "oxygens_on_one_Si": 4, "O_O_bonds": 0}, "structure_from_the_learned_potentials": {"cell_angstrom": [10.5, 10.5, 30.0], "elements": "O Si Si O O Si Si O O Si O O O O O O Si Si O O O O O Si O O O O O Si O O Si Si Si O O O O O Si O Si O O Si O Si O O O O O O Si Si Si O Si O Si O O O O O Si Si Si O O O O O Hf O O O O O Hf O Hf O Hf O O O O Hf O O O O O Hf O Hf Hf O Hf O O Hf Hf O O O O Hf O O Hf O O Hf Hf O Hf Hf O Hf Hf O O O Hf O O O O Hf O Hf O O Hf Hf O O O O O O O Dy O O C O C O Dy O O O C C O C O O O O O C O", "tags": "10001001011011011111001100001111101001110010110010011001110010110010011122221221212122121122222112222121121211221221121211111121211221122211111111111111111111111111111", "positions_angstrom": [[9.971, 2.984, 13.009], [0.858, 0.258, 6.5], [0.683, 7.931, 6.153], [0.767, 7.976, 7.783], [7.456, 2.272, 12.918], [5.648, 7.048, 6.407], [1.409, 3.101, 6.566], [5.23, 5.063, 11.855], [6.904, 7.275, 5.355], [2.984, 1.237, 11.925], [0.244, 9.262, 12.095], [8.52, 2.298, 8.028], [4.431, 1.799, 12.21], [6.51, 10.485, 11.846], [2.857, 6.079, 7.872], [1.941, 8.864, 10.062], [1.032, 6.174, 11.601], [7.611, 1.167, 11.764], [9.941, 6.444, 11.263], [1.888, 7.411, 12.258], [10.346, 3.455, 6.307], [1.143, 9.414, 5.619], [0.788, 3.262, 10.616], [9.501, 9.584, 11.139], [4.306, 6.373, 5.751], [8.108, 4.556, 6.806], [7.948, 8.412, 7.44], [8.141, 2.042, 5.555], [9.094, 0.568, 11.616], [7.076, 2.335, 8.857], [8.312, 4.526, 11.767], [1.708, 5.99, 10.143], [5.515, 6.445, 11.134], [8.178, 8.204, 5.819], [6.622, 9.059, 11.073], [1.36, 10.481, 8.023], [1.685, 6.778, 5.625], [2.728, 1.578, 10.296], [6.436, 9.338, 9.465], [8.192, 8.655, 11.338], [8.206, 0.493, 6.108], [6.148, 6.028, 7.555], [8.457, 3.578, 13.112], [6.993, 0.261, 7.203], [1.238, 4.87, 12.547], [1.783, 8.937, 11.693], [1.627, 2.932, 8.153], [8.802, 3.104, 6.632], [9.97, 9.496, 9.589], [5.395, 8.51, 7.136], [6.852, 3.969, 9.058], [7.41, 2.044, 10.433], [4.416, 6.49, 9.896], [9.749, 0.4, 6.623], [2.838, 5.842, 6.278], [2.059, 2.909, 9.676], [8.543, 5.758, 10.708], [7.07, 6.453, 10.632], [6.639, 9.308, 7.872], [1.596, 1.596, 5.932], [0.842, 3.305, 12.263], [2.412, 4.269, 5.993], [5.529, 8.017, 11.673], [5.561, 1.898, 8.793], [9.667, 7.594, 5.629], [8.064, 9.692, 5.114], [3.103, 5.708, 9.415], [0.899, 9.18, 8.874], [7.376, 5.182, 8.124], [8.678, 5.648, 9.06], [1.491, 0.002, 15.579], [3.291, 4.064, 9.727], [4.56, 6.563, 23.075], [4.23, 8.312, 24.886], [3.082, 10.063, 24.46], [7.039, 4.813, 24.84], [8.409, 1.618, 20.675], [9.483, 8.316, 24.883], [7.082, 10.066, 22.88], [0.934, 1.207, 21.179], [0.418, 1.313, 23.354], [6.378, 10.099, 18.98], [5.675, 4.812, 23.361], [9.009, 9.773, 20.109], [3.085, 3.062, 24.458], [1.787, 4.818, 24.836], [0.729, 8.315, 21.187], [7.088, 6.557, 22.878], [8.966, 4.553, 17.711], [7.27, 10.294, 20.832], [4.558, 3.063, 23.067], [4.556, 10.066, 23.075], [9.809, 6.566, 23.07], [1.785, 1.313, 24.826], [9.482, 4.818, 24.886], [2.031, 9.894, 20.729], [3.126, 2.334, 19.573], [8.338, 6.563, 24.463], [5.673, 1.315, 23.365], [9.48, 1.309, 24.881], [8.336, 3.064, 24.468], [5.823, 1.32, 21.167], [1.832, 3.067, 22.874], [6.951, 3.128, 20.718], [9.802, 5.019, 19.345], [7.088, 3.064, 22.882], [4.813, 5.769, 14.7], [9.808, 3.067, 23.078], [8.253, 4.612, 20.535], [7.661, 10.032, 17.297], [9.802, 10.063, 23.065], [7.041, 8.313, 24.832], [1.824, 3.212, 20.742], [1.832, 10.06, 22.873], [1.837, 6.563, 22.873], [9.975, 1.182, 19.421], [7.028, 6.391, 20.705], [4.227, 1.318, 24.886], [4.866, 8.431, 19.355], [3.084, 6.562, 24.461], [3.364, 5.903, 18.114], [4.735, 1.408, 19.137], [1.985, 6.41, 20.756], [4.414, 8.738, 15.242], [3.025, 4.798, 20.742], [0.514, 4.897, 21.247], [0.423, 4.817, 23.359], [3.202, 7.973, 20.408], [1.789, 8.315, 24.83], [3.864, 10.27, 19.973], [0.862, 10.057, 19.101], [8.336, 10.062, 24.462], [7.038, 1.317, 24.841], [10.093, 8.3, 19.184], [6.199, 8.437, 21.169], [4.229, 4.809, 24.881], [0.422, 8.317, 23.355], [5.67, 8.314, 23.361], [8.794, 6.937, 19.879], [8.169, 4.108, 14.574], [5.867, 4.783, 21.295], [6.256, 8.826, 16.52], [8.823, 1.155, 17.81], [6.227, 2.764, 18.914], [2.734, 10.141, 12.198], [5.198, 3.144, 10.787], [0.755, 6.537, 19.084], [5.888, 6.771, 19.201], [5.594, 5.6, 15.541], [5.404, 2.915, 16.008], [4.934, 8.745, 16.322], [8.529, 9.771, 15.052], [7.685, 3.389, 16.522], [0.237, 3.1, 19.418], [4.637, 1.12, 17.107], [1.121, 1.812, 16.98], [8.713, 8.675, 14.657], [2.753, 6.115, 17.158], [6.705, 1.169, 16.229], [1.316, 0.913, 16.274], [9.097, 8.72, 17.552], [8.881, 7.62, 14.271], [4.261, 8.636, 17.475], [6.358, 5.448, 16.398], [2.128, 6.31, 16.196], [5.534, 1.748, 16.403], [1.887, 2.162, 12.728]]}, "structure_after_r2SCAN": {"cell_angstrom": [10.5, 10.5, 30.0], "elements": "O Si Si O O Si Si O O Si O O O O O O Si Si O O O O O Si O O O O O Si O O Si Si Si O O O O O Si O Si O O Si O Si O O O O O O Si Si Si O Si O Si O O O O O Si Si Si O O O O O Hf O O O O O Hf O Hf O Hf O O O O Hf O O O O O Hf O Hf Hf O Hf O O Hf Hf O O O O Hf O O Hf O O Hf Hf O Hf Hf O Hf Hf O O O Hf O O O O Hf O Hf O O Hf Hf O O O O O O O Dy O O C O C O Dy O O O C C O C O O O O O C O", "tags": "10001001011011011111001100001111101001110010110010011001110010110010011122221221212122121122222112222121121211221221121211111121211221122211111111111111111111111111111", "positions_angstrom": [[9.954, 3.08, 13.033], [0.858, 0.258, 6.5], [0.683, 7.931, 6.153], [0.767, 7.976, 7.783], [7.44, 2.382, 12.801], [5.648, 7.048, 6.407], [1.409, 3.101, 6.566], [5.294, 5.069, 11.82], [6.904, 7.275, 5.355], [2.99, 1.315, 11.962], [0.229, 9.367, 12.084], [8.52, 2.298, 8.028], [4.445, 1.861, 12.242], [6.504, 10.479, 11.906], [2.857, 6.079, 7.872], [1.938, 8.904, 10.076], [1.017, 6.264, 11.6], [7.558, 1.197, 11.722], [9.936, 6.532, 11.231], [1.855, 7.496, 12.279], [10.346, 3.455, 6.307], [1.143, 9.414, 5.619], [0.77, 3.308, 10.614], [9.49, 9.643, 11.113], [4.306, 6.373, 5.751], [8.108, 4.556, 6.806], [7.948, 8.412, 7.44], [8.141, 2.042, 5.555], [9.052, 0.632, 11.57], [7.02, 2.338, 8.773], [8.381, 4.514, 11.552], [1.71, 6.072, 10.154], [5.546, 6.459, 11.101], [8.178, 8.204, 5.819], [6.624, 9.078, 11.079], [1.36, 10.481, 8.023], [1.685, 6.778, 5.625], [2.769, 1.673, 10.327], [6.432, 9.364, 9.472], [8.197, 8.696, 11.328], [8.206, 0.493, 6.108], [6.148, 6.028, 7.555], [8.436, 3.684, 12.961], [6.993, 0.261, 7.203], [1.216, 4.949, 12.534], [1.763, 9.019, 11.702], [1.627, 2.932, 8.153], [8.802, 3.104, 6.632], [9.966, 9.515, 9.573], [5.395, 8.51, 7.136], [6.852, 3.969, 9.058], [7.256, 1.938, 10.34], [4.416, 6.529, 9.899], [9.749, 0.4, 6.623], [2.838, 5.842, 6.278], [2.044, 2.962, 9.676], [8.574, 5.831, 10.617], [7.087, 6.499, 10.564], [6.639, 9.308, 7.872], [1.596, 1.596, 5.932], [0.824, 3.382, 12.261], [2.412, 4.269, 5.993], [5.559, 8.011, 11.695], [5.486, 1.995, 8.628], [9.667, 7.594, 5.629], [8.064, 9.692, 5.114], [3.092, 5.764, 9.42], [0.899, 9.18, 8.874], [7.376, 5.182, 8.124], [8.699, 5.698, 8.989], [0.623, 0.664, 15.326], [3.262, 4.125, 9.736], [3.901, 7.847, 22.641], [3.571, 9.597, 24.452], [2.422, 11.347, 24.026], [6.38, 6.097, 24.406], [7.726, 2.895, 20.237], [8.824, 9.6, 24.449], [6.422, 11.351, 22.446], [0.231, 2.484, 20.751], [-0.241, 2.598, 22.919], [5.685, 11.385, 18.56], [5.015, 6.097, 22.927], [8.328, 11.047, 19.691], [2.425, 4.347, 24.023], [1.128, 6.103, 24.402], [0.045, 9.604, 20.758], [6.428, 7.841, 22.444], [8.301, 5.82, 17.258], [6.591, 11.581, 20.4], [3.898, 4.347, 22.633], [3.897, 11.35, 22.641], [9.15, 7.851, 22.636], [1.126, 2.598, 24.392], [8.823, 6.103, 24.452], [1.356, 11.18, 20.293], [2.452, 3.55, 19.194], [7.678, 7.848, 24.029], [5.013, 2.6, 22.931], [8.821, 2.593, 24.447], [7.677, 4.348, 24.034], [5.148, 2.604, 20.741], [1.173, 4.351, 22.44], [6.272, 4.407, 20.274], [9.122, 6.282, 18.873], [6.429, 4.348, 22.448], [4.055, 6.757, 14.166], [9.149, 4.352, 22.644], [7.568, 5.88, 20.064], [6.96, 11.247, 16.864], [9.143, 11.348, 22.631], [6.382, 9.597, 24.398], [1.142, 4.494, 20.29], [1.173, 11.345, 22.439], [1.177, 7.847, 22.439], [9.289, 2.44, 18.999], [6.348, 7.66, 20.259], [3.568, 2.602, 24.452], [4.183, 9.703, 18.947], [2.425, 7.846, 24.027], [2.532, 7.024, 16.824], [4.063, 2.656, 18.683], [1.268, 7.697, 20.313], [3.833, 9.632, 14.859], [2.313, 6.101, 20.139], [-0.166, 6.172, 20.818], [-0.236, 6.102, 22.925], [2.498, 9.244, 19.952], [1.13, 9.6, 24.396], [3.201, 11.534, 19.573], [0.186, 11.33, 18.678], [7.676, 11.347, 24.028], [6.379, 2.602, 24.407], [9.42, 9.564, 18.77], [5.528, 9.71, 20.734], [3.57, 6.093, 24.446], [-0.237, 9.601, 22.921], [5.011, 9.599, 22.927], [8.112, 8.202, 19.434], [8.037, 4.435, 14.302], [5.192, 6.056, 20.862], [5.59, 9.952, 16.223], [8.098, 2.438, 17.395], [5.562, 4.001, 18.476], [2.712, 10.226, 12.194], [5.145, 3.155, 10.714], [0.081, 7.814, 18.63], [5.17, 8.019, 18.78], [4.99, 6.652, 14.827], [4.823, 4.114, 15.546], [4.279, 9.822, 15.963], [7.894, 10.813, 14.701], [7.11, 4.43, 16.179], [-0.43, 4.356, 18.962], [3.93, 2.394, 16.67], [0.464, 2.72, 16.402], [8.191, 9.683, 14.536], [1.717, 7.386, 16.072], [5.986, 2.277, 15.772], [0.552, 1.694, 15.853], [8.436, 9.986, 17.15], [8.473, 8.587, 14.344], [3.541, 9.901, 17.079], [5.954, 6.567, 15.492], [0.888, 7.732, 15.335], [4.868, 2.943, 15.95], [1.885, 2.259, 12.739]]}, "notes_on_the_results": {"known_limit": "Where our DFT code holds a lanthanide's 4f shell in the core, it uses pslibrary's PAW files with an added f projector. That projector was set by agreement with VASP, so a repeat in VASP isn't wholly independent. "}, "run_times": ["melt and quench of 2 cells with the learned potential PET-MAD, 64 runs (167 atoms): 2,157 to 5,094 s each on 4 vCPUs (AMD EPYC, Intel Xeon).", "r²SCAN relaxation in our DFT code, 122 runs (167 atoms): 182 to 1,385 s each on 16 vCPUs (AMD EPYC, Intel Xeon).", "HSE06 single point in our DFT code, 4 runs (167 atoms): 470 to 719 s each on 16 vCPUs (AMD EPYC).", "r²SCAN relaxation in our DFT code (167 atoms): 643 s on 16 vCPUs (AMD EPYC)."]}